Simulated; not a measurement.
{"formula": "MgHfO3", "space_group": "R3c", "property": "barrier to an ion's migration", "of": {"ion": "Mg", "charge": 2, "mechanism": "vacancy", "path": "the easiest"}, "method": {"name": "HSE06 in a supercell, on paths from nudged elastic bands in the learned potential PET-MAD", "program": "The DFT code, with UPET 0.3.1 and ASE 3.30 for the paths", "known_error": ""}, "notes": ["The barrier is the least energy, above the lowest form of one isolated vacancy, at which the hops that were found join into an endless path. The energy to make the vacancy, its binding to other defects, and zero-point motion are left out.", "The supercell has 80 atoms and repeats every 10.5 Å, with the crystal's lattice held. The vacancy is made by removing Mg²⁺, against a uniform background charge, so no polaron goes with it. The lattice is r²SCAN's, and HSE06's own could give another barrier. The potential has no notion of charge, so its own energies may be those of another charge.", "The potential's own figures and the size corrections come from structures that the learned potential PET-MAD relaxed and DFT didn't. The potential was trained on r²SCAN, and has no notion of charge.", "Each energy has its own size correction, for the strain between the defect and its periodic copies, which the potential finds in a cell of 320 atoms. By a sum over point charges, the charge's interaction with its copies makes the barrier too high by about 0.8 eV divided by the static permittivity, which wasn't calculated.", "HSE06 samples the supercell's whole zone with one special k-point.", "The search follows a limited number of forms and hops, and can miss a lower path.", "Fixed settings of the search for hops, unless a run says otherwise: BFGS relaxes the defect's forms to 0.015 eV/Å or for 150 steps, whichever comes first. Each hop is first relaxed halfway along, in up to 5 of the roomiest ways past the atoms in between. Only hops that may bear on a barrier, and a few more, get a band, by one of those ways. Another way gets one only if its middle lies below that band's top, so a lower way can be missed. A band starts with 5 to 9 images between its ends, and has springs of 1 eV/Å² and the improved tangent. FIRE moves it to 0.3 eV/Å or for 25 steps, and then, with its top image climbing and looser limits for the others, to 0.04 eV/Å or for 80 steps. A band that passes a resting place is split there. A top image that hasn't settled is then moved on its own, by BFGS. A hop is given up if its ends relax to other places, if over 0.12 eV/Å is left on its top image, or if an atom jumps over 2.2 Å between images. In a larger cell BFGS relaxes each form and saddle to 0.01 eV/Å or for 110 steps, with a saddle kept from moving along its unstable mode, or along its band if none is found. It counts as lost there if its fastest atom's distance to one of its 4 nearest neighbours changes by over 0.3 Å. Any band still running 120 minutes into the search is stopped, and so is any relaxation at 180 minutes.", "Fixed settings of the denser bands in PET-MAD: up to 12 hops that still have no saddle, and may decide the easiest path or the barrier that was asked for, get such bands from two starts, and keep the lower. Those have 7 to 35 images between their ends, whatever number the run has set, and springs of 5 eV/Å². FIRE moves them whole for up to 250 steps, and only then do their top images climb, by BFGS. They are given up 220 minutes into the search, and in this potential the search's other two limits on time are 180 minutes longer than usual.", "Fixed settings of DFT's correction of a hop: it takes up to 10 quasi-Newton steps, which start from the potential's force constants and move no atom over 0.2 Å. They end once the next is predicted to change the energy by under 0.02 eV, or 0.06 after the last that is allowed, and that change is added. A saddle whose first forces reach 0.15 eV/Å (rms) is also tested by a step off it, if any step is left. HSE06 takes its own such steps after the semilocal functional's, from that one's geometry and force constants wherever it has settled the cell.", "The values leave out spin–orbit coupling.", "The remaining notes are on the crystal's structure and ground state.", "The gap in r²SCAN is typically 20 to 30% too narrow, by our tests."], "structure": {"cell": {"a": 5.262, "c": 14.206}, "sites": [["Mg", "6a", 0, 0, 0], ["Hf", "6a", 0, 0, 0.2106], ["O", "18b", 0.0345, 0.3618, 0.2739]], "relaxed_in": "r²SCAN", "starting_structure": "a calculated one, made by putting other elements into a structure from the Materials Project or the Crystallography Open Database and relaxing it with the learned potential PET-OMat"}, "values": {"barrier_eV": 2.88, "path_crosses_the_crystal": "in all three directions", "hops_calculated_in_DFT": [{"between": "two Mg sites", "length_Å": 3.85, "direction": "along ⟨2 −2 1⟩", "saddle_above_the_lowest_form_eV": 2.88}], "neighbours_of_the_moving_ion": {"at_the_limiting_saddle": "3 O at 1.83 to 2.13 Å, 2 more O at 2.39 to 2.56 Å and 4 Hf at 2.72 to 2.92 Å", "nearest_other_atom_there": "O at 2.84 Å", "nearest_O_there_had_they_not_moved": "1.37 to 2.35 Å", "nearest_O_when_it_is_on_its_lattice_site": "6 at 2.05 to 2.20 Å"}, "size_correction_in_the_barrier_eV": -0.07, "by_the_learned_potential_alone": {"barrier_eV": 2.9, "energies_along_the_limiting_hop_without_size_correction_eV": [0.0, 0.71, 2.14, 2.97, 2.57, 1.76, 1.03, 0.64, 0.0], "limiting_hop_bows_by_Å": 1.0}}, "ground_state": {"method": "r²SCAN", "program": "dft", "energy_above_hull_meV_per_atom": 32, "magnetic_order": "none"}, "notes_on_the_results": {"notes": ["For comparison, r²SCAN by the DFT code puts the limiting saddle 2.92 eV above the same form of the vacancy, with the same correction for the cell's size, where HSE06 has 2.88. r²SCAN's forces were already small for the vacancy and the saddle, which it left as the potential had relaxed them.", "On the vacancy as the potential had relaxed it, HSE06 found forces of 0.07 eV/Å (rms), and took 1 step, which moved atoms by up to 0.02 Å. On the saddle as the potential had relaxed it, HSE06 found forces of 0.09 eV/Å (rms), and took 1 step, which moved atoms by up to 0.04 Å.", "Of 2 candidate hops, the potential has a finished band for each. With no correction for the cell's size, it has the limiting hop's top at 2.97 eV. The lowest hop that this calculation left to the potential is one of 5.26 Å along a, with its top at 4.14 eV.", "In the supercell the potential has 2.97 eV for the saddle that limits its own easiest path, and on the same structures, with no atom moved, a second potential, PET-OMat, has 2.76 eV."]}, "run_times": {"this_property": ["HSE06 single point, 5 runs: from 8 s (10 atoms, 3×3×3 k-mesh) to 57 s (79 atoms, 1 k-point, charged cell) on 16 vCPUs, summing to 3.5 min.", "r²SCAN single point, 3 runs: from 5 s (10 atoms, 3×3×3 k-mesh) to 29 s (79 atoms, 1 k-point, charged cell) on 4 vCPUs, summing to 62 s.", "The learned potential PET-MAD, relaxations and nudged elastic bands for a vacancy's hops, then single points of the smaller cell in PET-OMat (79 atoms, at least 2 paths, minima and saddles relaxed again with 319 atoms): 16 min on 16 vCPUs (AMD EPYC).", "The learned potential PET-MAD, finite-difference Hessian to precondition DFT's steps, 2 runs (79 atoms): 1.7 min each on 4 vCPUs (AMD EPYC).", "Together these used 5.6 vCPU-hours."]}}